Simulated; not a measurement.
{"formula": "La3GaTe2", "space_group": "Fddd", "property": "plasma frequency and Fermi velocity", "method": {"name": "r²SCAN+rVV10", "program": "The DFT code and BoltzTraP2 26.3.1", "known_error": "In our tests on 28 metals, its plasma frequencies missed the measured ones by 13% in the median and were mostly too high, most of all in the magnets Fe and FeSn, at 1.7 and 2.6 times the measured."}, "notes": ["BoltzTraP2 interpolated the bands from 840 irreducible k-points. The sums over the Fermi surface are at 300 K, without spin–orbit coupling. The plasma frequency is Drude's, unscreened. All electrons are taken to have one mean free path λ, which isn't calculated. Correlations that make electrons heavier are left out."], "values": {"plasma_frequency_eV": 0.97, "rms_fermi_velocity_1e5_m_per_s": 1.95, "resistivity_times_mean_free_path_1e-16_ohm_m2": 114, "lowest_plasma_frequency_eV": 0.84, "highest_plasma_frequency_eV": 1.09, "resistivity_times_mean_free_path_along_best_axis_1e-16_ohm_m2": 92.4, "resistivity_times_mean_free_path_along_worst_axis_1e-16_ohm_m2": 148}, "structure": {"origin_choice": 2, "cell": {"a": 9.147, "b": 12.857, "c": 27.077}, "sites": [["La", "16e", 0.3572, 0.125, 0.125], ["La", "32h", 0.1166, 0.3672, 0.2114], ["Ga", "16g", 0.125, 0.125, 0.0413], ["Te", "16g", 0.125, 0.125, 0.3777], ["Te", "16g", 0.125, 0.125, 0.5443]], "relaxed_in": "r²SCAN+rVV10", "starting_structure": "a calculated one from the Alexandria database"}, "ground_state": {"method": "r²SCAN+rVV10", "program": "dft", "energy_above_hull_meV_per_atom": 33, "magnetic_order": "none"}, "notes_on_the_results": {"notes": ["The plasma frequency is 1.09 eV along b, 0.95 along c and 0.84 along a, with a root mean square of 0.97. On their own k-mesh, these sums have 0.31 states per eV and atom at the Fermi level.", "The resistivity times λ is 92.4 × 10⁻¹⁶ Ω m² along b, 113 along c and 148 along a, with a harmonic mean of 114."]}, "run_times": {"this_property": ["r²SCAN+rVV10 single point with band energies, 9 runs (24 atoms, 75 k-points): from 29 s (bands at 56 k-points) to 7.2 min (bands at 840 k-points) on 16 vCPUs, summing to 19 min.", "BoltzTraP2, band interpolation and Boltzmann transport, 5 runs (24 atoms, 14 bands): from 2 s (26 irreducible k-points) to 8 s (840 irreducible k-points) on 4 vCPUs (AMD EPYC), summing to 18 s.", "Together these used 5.1 vCPU-hours."]}}